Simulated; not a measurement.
{"formula": "Ba2SrFe2O6", "space_group": "I4/mmm", "property": "Bader charges", "method": {"name": "r²SCAN+U (U = 2.5 eV on Fe), with Bader's analysis of the density", "program": "our DFT code", "known_error": "In our tests on over 100 crystals, our DFT code's and VASP's mean charges of an element differed by 0.01 e in the median, and by about 0.3 e at most, in perchlorates, where our DFT code's match a calculation with all the electrons."}, "notes": ["A Bader charge is not an oxidation state: in a salt it's usually smaller, and in an alloy it also counts how the atoms share the space.", "Our own script averages the atoms' charges, and gives any maximum of the density on a bond between two like atoms of a non-metal or metalloid to those atoms.", "The remaining notes are on the crystal's structure and ground state.", "In our tests on oxides, the gap in r²SCAN with a U missed measured ones by 0.5 eV on average, and was about as often too wide as too narrow.", "r²SCAN+U can choose the wrong magnetic order, or give one to a crystal that really has none."], "structure": {"cell": {"a": 3.971, "c": 20.779}, "sites": [["Ba", "4e", 0, 0, 0.1789], ["Sr", "2a", 0, 0, 0], ["Fe", "4e", 0, 0, 0.4026], ["O", "4e", 0, 0, 0.3109], ["O", "8g", 0, 0.5, 0.0803]], "relaxed_in": "r²SCAN+U (U = 2.5 eV on Fe)", "starting_structure": "a calculated one from the Open Quantum Materials Database"}, "values": {"mean_charges_e": {"Ba": 1.53, "Sr": 1.6, "Fe": 1.76, "O": -1.36}, "mean_basin_volumes_Å3": {"Ba": 22.8, "Sr": 15.7, "Fe": 9.2, "O": 14.1}}, "ground_state": {"method": "r²SCAN+U", "program": "our DFT code", "energy_above_hull_meV_per_atom": 0, "magnetic_order": "antiferromagnetic"}, "run_times": {"this_property": ["Our DFT code, r²SCAN+U single point with Bader charges (22 atoms, 128 k-points, spin-polarised): 45 s on 16 vCPUs (AMD EPYC)."]}}